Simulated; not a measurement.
{"series": "Responses to fields and strains: Hf0.5Zr0.5O2 with 2n B on cation sites and n anion vacancies, in a cell of 32 formula units, stress-free", "what_changes": "the number n", "about": "These values are gathered from the members' own records, and the series may have further members that aren't given here. A pair of members is compared in the methods that have both. The methods disagree on it if two put it in opposite orders, each by more than any stated margin, and it's otherwise too close to tell if one is within that margin. Signs are counted likewise. A percentage is null where the mean size is within the margin. Agreement between methods doesn't show that they're right.", "quantities": [{"quantity": "the polar phase's mean static permittivity", "methods_and_checks": ["DFT, for one domain at 0 K, from structures that the learned potential PET-MAD proposed. Each functional has its own relaxations. Against measurements, the static permittivity of stress-free cells in r²SCAN+rVV10 had errors of −31 to +145% (8 values) in HfO2 and its alloys and −11 to +27% (6 values) in ZrO2 and its alloys."], "members": [{"member": "n = 0 (Hf16Zr16O64)", "r²SCAN+rVV10": 22.9, "r²SCAN": 23.6, "PBEsol": 24.2, "LDA": 22.7, "HSE06": 22.7}, {"member": "n = 1 (Hf15Zr15B2O63)", "r²SCAN+rVV10": 22.5, "r²SCAN": 23.4, "PBEsol": 24.0, "LDA": 22.7, "HSE06": 22.7}, {"member": "n = 2 (Hf14Zr14B4O62)", "r²SCAN+rVV10": 22.1, "r²SCAN": 22.7, "PBEsol": 23.1, "LDA": 21.7}, {"member": "n = 3 (Hf13Zr13B6O61)", "note": "No value in r²SCAN+rVV10. It relaxed to a structure nearer to the tetragonal phase."}], "agreement": {"margin": 0.2, "all methods": {"on_each_member's_sign": {"agree": 3, "disagree": 0}, "on_each_pair's_order": {"agree": 2, "disagree": 0, "too_close_to_tell": 1}}, "r²SCAN against r²SCAN+rVV10": {"on_each_member's_sign": {"agree": 3, "disagree": 0}, "on_each_pair's_order": {"agree": 2, "disagree": 0, "too_close_to_tell": 1}, "mean_difference": 0.733, "mean_absolute_difference_as_percent_of_the_mean_size": 3.3, "mean_absolute_difference_in_changes_between_members_as_percent_of_their_mean_size": 37.5}, "PBEsol against r²SCAN+rVV10": {"on_each_member's_sign": {"agree": 3, "disagree": 0}, "on_each_pair's_order": {"agree": 2, "disagree": 0, "too_close_to_tell": 1}, "mean_difference": 1.27, "mean_absolute_difference_as_percent_of_the_mean_size": 5.6, "mean_absolute_difference_in_changes_between_members_as_percent_of_their_mean_size": 62.5}, "LDA against r²SCAN+rVV10": {"on_each_member's_sign": {"agree": 3, "disagree": 0}, "on_each_pair's_order": {"agree": 2, "disagree": 0, "too_close_to_tell": 1}, "mean_difference": -0.133, "mean_absolute_difference_as_percent_of_the_mean_size": 1.2, "mean_absolute_difference_in_changes_between_members_as_percent_of_their_mean_size": 75.0}, "HSE06 against r²SCAN+rVV10": {"on_each_member's_sign": {"agree": 2, "disagree": 0}, "on_each_pair's_order": {"agree": 0, "disagree": 0, "too_close_to_tell": 1}, "mean_difference": 0.0, "mean_absolute_difference_as_percent_of_the_mean_size": 0.9, "mean_absolute_difference_in_changes_between_members_as_percent_of_their_mean_size": 100.0}}}, {"quantity": "the polar phase's e33, in C/m²", "methods_and_checks": ["DFT, for one domain at 0 K, from structures that the learned potential PET-MAD proposed. Each functional has its own relaxations. Signs are for an axis along the polarisation, as counted from the fluorite structure. This quantity wasn't checked against measurements in HfO2 or ZrO2."], "members": [{"member": "n = 0 (Hf16Zr16O64)", "r²SCAN+rVV10": -1.52, "r²SCAN": -1.37, "PBEsol": -1.44, "LDA": -1.61, "HSE06": -1.35}, {"member": "n = 1 (Hf15Zr15B2O63)", "r²SCAN+rVV10": -1.21, "r²SCAN": -1.16, "PBEsol": -1.19, "LDA": -1.29, "HSE06": -1.21}, {"member": "n = 2 (Hf14Zr14B4O62)", "PBEsol": -0.92, "LDA": -0.91}, {"member": "n = 3 (Hf13Zr13B6O61)", "note": "No value in r²SCAN+rVV10. It relaxed to a structure nearer to the tetragonal phase."}]}, {"quantity": "the polar phase's d33 with its plane clamped, in pm/V", "methods_and_checks": ["DFT, for one domain at 0 K, from structures that the learned potential PET-MAD proposed. Each functional has its own relaxations. Signs are for an axis along the polarisation, as counted from the fluorite structure. This quantity wasn't checked against measurements in HfO2 or ZrO2."], "members": [{"member": "n = 0 (Hf16Zr16O64)", "r²SCAN+rVV10": -3.88, "r²SCAN": -3.48, "PBEsol": -3.82, "LDA": -4.16, "HSE06": -3.32}, {"member": "n = 1 (Hf15Zr15B2O63)", "note": "Its own record lists a doubt. The polar phase's softest strain has a modulus of 59 GPa in r²SCAN+rVV10, 46 GPa in r²SCAN, 52 GPa in PBEsol, 65 GPa in LDA and 24 GPa in HSE06, so the constants d that involve it are uncertain.", "r²SCAN+rVV10": -3.23, "r²SCAN": -3.13, "PBEsol": -3.31, "LDA": -3.43, "HSE06": -3.21}, {"member": "n = 2 (Hf14Zr14B4O62)", "r²SCAN": -2.95, "PBEsol": -2.84, "LDA": -2.62}, {"member": "n = 3 (Hf13Zr13B6O61)", "note": "No value in r²SCAN+rVV10. It relaxed to a structure nearer to the tetragonal phase."}]}, {"quantity": "the tetragonal phase's mean static permittivity", "methods_and_checks": ["DFT, for one domain at 0 K, from structures that the learned potential PET-MAD proposed. Each functional has its own relaxations. Against measurements, the static permittivity of stress-free cells in r²SCAN+rVV10 had errors of −31 to +145% (8 values) in HfO2 and its alloys and −11 to +27% (6 values) in ZrO2 and its alloys."], "members": [{"member": "n = 0 (Hf16Zr16O64)", "r²SCAN+rVV10": 60.2, "r²SCAN": 77.3, "PBEsol": 63.4, "LDA": 46.2, "HSE06": 62.9}, {"member": "n = 1 (Hf15Zr15B2O63)", "note": "In every method the tetragonal cell has distorted with the cell's own period, and only 27 to 46% of the Hf and Zr that could have eight bonds keep them. That can halve its permittivity.", "r²SCAN+rVV10": 27.5, "r²SCAN": 28.3, "PBEsol": 29.7, "LDA": 33.6, "HSE06": 27.5}, {"member": "n = 2 (Hf14Zr14B4O62)", "note": "In every method the tetragonal cell has distorted with the cell's own period, and only 14 to 29% of the Hf and Zr that could have eight bonds keep them. That can halve its permittivity. In r²SCAN+rVV10 the tetragonal cell would deform if it were wholly free, so its permittivity is only that of a held cell. The other methods weren't tested for that.", "LDA": 27.6}, {"member": "n = 3 (Hf13Zr13B6O61)", "note": "No value in r²SCAN+rVV10. It distorted past our own limits for counting it as that phase."}]}, {"quantity": "the monoclinic phase's mean static permittivity", "methods_and_checks": ["DFT, for one domain at 0 K, from structures that the learned potential PET-MAD proposed. Each functional has its own relaxations. Against measurements, the static permittivity of stress-free cells in r²SCAN+rVV10 had errors of −31 to +145% (8 values) in HfO2 and its alloys and −11 to +27% (6 values) in ZrO2 and its alloys."], "members": [{"member": "n = 0 (Hf16Zr16O64)", "r²SCAN+rVV10": 18.5, "r²SCAN": 18.8, "PBEsol": 19.4, "LDA": 18.5, "HSE06": 18.1}, {"member": "n = 1 (Hf15Zr15B2O63)", "r²SCAN+rVV10": 17.5, "r²SCAN": 18.0, "PBEsol": 18.4, "LDA": 17.5, "HSE06": 17.4}, {"member": "n = 2 (Hf14Zr14B4O62)", "r²SCAN+rVV10": 16.3, "r²SCAN": 16.8, "PBEsol": 17.2, "LDA": 16.2, "HSE06": 16.2}, {"member": "n = 3 (Hf13Zr13B6O61)", "note": "No value in r²SCAN+rVV10. It distorted past our own limits for counting it as that phase."}], "agreement": {"margin": 0.2, "all methods": {"on_each_member's_sign": {"agree": 3, "disagree": 0}, "on_each_pair's_order": {"agree": 3, "disagree": 0}}, "r²SCAN against r²SCAN+rVV10": {"on_each_member's_sign": {"agree": 3, "disagree": 0}, "on_each_pair's_order": {"agree": 3, "disagree": 0}, "mean_difference": 0.433, "mean_absolute_difference_as_percent_of_the_mean_size": 2.5, "mean_absolute_difference_in_changes_between_members_as_percent_of_their_mean_size": 9.1}, "PBEsol against r²SCAN+rVV10": {"on_each_member's_sign": {"agree": 3, "disagree": 0}, "on_each_pair's_order": {"agree": 3, "disagree": 0}, "mean_difference": 0.9, "mean_absolute_difference_as_percent_of_the_mean_size": 5.2, "mean_absolute_difference_in_changes_between_members_as_percent_of_their_mean_size": 0.0}, "LDA against r²SCAN+rVV10": {"on_each_member's_sign": {"agree": 3, "disagree": 0}, "on_each_pair's_order": {"agree": 3, "disagree": 0}, "mean_difference": -0.0333, "mean_absolute_difference_as_percent_of_the_mean_size": 0.2, "mean_absolute_difference_in_changes_between_members_as_percent_of_their_mean_size": 4.5}, "HSE06 against r²SCAN+rVV10": {"on_each_member's_sign": {"agree": 3, "disagree": 0}, "on_each_pair's_order": {"agree": 3, "disagree": 0}, "mean_difference": -0.2, "mean_absolute_difference_as_percent_of_the_mean_size": 1.1, "mean_absolute_difference_in_changes_between_members_as_percent_of_their_mean_size": 13.6}}}]}